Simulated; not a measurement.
{"formula": "Cu4Se3Br", "space_group": "Pmn2_1", "property": "electric field gradients and quadrupole couplings", "method": {"name": "r²SCAN", "program": "dft", "known_error": "In our tests on 74 crystals, 83 quadrupole couplings of various elements lay typically 10% from the measured ones, and within 25% four times in five, though small ones can be far off."}, "notes": ["The gradients are for atoms at rest. Vzz is the tensor's principal value of largest size. A coupling is the size of eQVzz/h, for the isotope's tabulated quadrupole moment Q (Stone, IAEA, INDC(NDS)-0833, 2021). A site's number counts its element's sites in the structure's order.", "The remaining notes are on the crystal's structure and ground state.", "r²SCAN binds monovalent Cu in halides too weakly against divalent Cu and the metal, by 0.3 to 0.5 eV for each Cu atom in our tests against measurement. So it makes the real CuCl, CuBr and CuI unstable, and halides with less Cu too stable."], "caution": "Some of these results are doubtful; see the notes after them.", "structure": {"cell": {"a": 7.593, "b": 6.719, "c": 6.567}, "sites": [["Cu", "2a", 0, 0.1606, 0], ["Cu", "2a", 0, 0.8104, 0.4632], ["Cu", "4b", 0.2369, 0.6578, 0.9614], ["Se", "2a", 0, 0.8284, 0.1074], ["Se", "4b", 0.2489, 0.3385, 0.1066], ["Br", "2a", 0, 0.1586, 0.6097]], "relaxed_in": "r²SCAN", "starting_structure": "a calculated one from the Alexandria database"}, "values": {"sites": {"Cu1": {"Vzz_1e21_V_per_m2": -1.85, "asymmetry": 0.03, "Vzz_axis": "towards a neighbouring Br", "isotope": "63Cu", "quadrupole_coupling_size_MHz": 9.83, "highest_NQR_line_MHz": 4.91}, "Cu2": {"Vzz_1e21_V_per_m2": 2.32, "asymmetry": 0.91, "Vzz_axis": "along a", "isotope": "63Cu", "quadrupole_coupling_size_MHz": 12.3, "highest_NQR_line_MHz": 6.97}, "Cu3": {"Vzz_1e21_V_per_m2": -1.99, "asymmetry": 0.46, "Vzz_axis": "at 30° to its shortest bond (to Se)", "isotope": "63Cu", "quadrupole_coupling_size_MHz": 10.6, "highest_NQR_line_MHz": 5.47}, "Se1": {"Vzz_1e21_V_per_m2": 4.38, "asymmetry": 0.33}, "Se2": {"Vzz_1e21_V_per_m2": 7.02, "asymmetry": 0.71}, "Br": {"Vzz_1e21_V_per_m2": -2.37, "asymmetry": 0.13, "isotope": "79Br", "quadrupole_coupling_size_MHz": 17.7, "highest_NQR_line_MHz": 8.86}}}, "ground_state": {"method": "r²SCAN", "program": "dft", "energy_above_hull_meV_per_atom": 24, "magnetic_order": "none"}, "notes_on_the_results": {"notes": ["By Löwdin's projections, Cu1's d orbitals hold 9.66 electrons, and dxy + dx²−y² − (dxz + dyz)/2 − dz² is −0.13, with z along the axis of Vzz; Cu2's d orbitals hold 9.67 electrons, and dxy + dx²−y² − (dxz + dyz)/2 − dz² is +0.06, with z along the axis of Vzz; Cu3's d orbitals hold 9.67 electrons, and dxy + dx²−y² − (dxz + dyz)/2 − dz² is −0.05, with z along the axis of Vzz. These counts move charge from anions to cations, so they compare only between sites with like neighbours, and to about 0.03 electron. A positive imbalance makes Vzz more positive, but uneven p orbitals, which aren't counted, often outweigh it.", "At Se1, Se2 and Br, a coarser mesh of k-points may change the gradient by up to a quarter, or by 0.04 × 10²¹ V/m² where it is small.", "Where the asymmetry is near 1, Vzz's sign and axis say little."]}, "run_times": {"this_property": ["r²SCAN single point with electric field gradients, 2 runs (16 atoms): 30 s (256 k-points) and 67 s (560 k-points) on 16 vCPUs (Intel Xeon).", "r²SCAN single point (16 atoms, 256 k-points): 32 s on 16 vCPUs (AMD EPYC).", "Together these used 34 vCPU-minutes."]}}